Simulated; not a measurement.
{"formula": "Zn2SeS", "space_group": "R3m", "property": "point defect", "of": {"defect": "Ce on Zn's site", "site": ["Zn", "3a", 0, 0, 0.4926]}, "method": {"name": "r²SCAN supercell at one k-point, searched from several starting structures in PBEsol, corrected for its size, and set against HSE06's band edges", "program": "VASP 6.6.1, with our DFT code for the band edges and the permittivity, and pydefect 0.10.1 for the correction", "known_error": "Levels of a 4f shell weren't checked against measurement, but in r²SCAN Eu's lay 1.1 and 2.9 eV nearer the valence band, in two crystals, than an empirical model of spectra puts them; formation energies were 0.5 eV off for Schottky and Frenkel pairs, nearly all in halides, and a like calculation of neutral oxygen vacancies was 0.8 eV off."}, "notes": ["Charges from +2 to 0 were calculated, in a supercell of 48 atoms whose images lie 10.3 Å apart. There, at one mean-value k-point, away from Γ, VASP relaxed eleven defect structures with PBEsol, and then, with r²SCAN, the best at each charge that the defect held. A relaxation stops, often at its first step in the second functional, once it is predicted to gain under 4 meV more in the first or 8 meV in the second, and that gain is counted. One that runs out of steps may have up to 50 meV left. The size correction (after Kumagai and Oba) uses a static permittivity of 9.0 to 9.1 by axis. Of two sites it is on the one that is lowest at a charge of +2, by 0.67 eV in PBEsol. Its other charges were started only there, and on another site its levels may differ.", "Where Ce has a partly filled d or f shell, its levels are less sure, since r²SCAN misplaces such a shell. Spin–orbit coupling is left out, though it is strong in the f shell of Ce. No run was made at a negative charge, since the search stops where PBEsol shows no level of the defect's own for more electrons, so such a state isn't ruled out.", "Each charge's spin was chosen in PBEsol, at a k-point that splits degenerate levels, so a higher one may be the true one. Only the nearest neighbours are listed, so longer bonds may be left out. HSE06 often makes so wide a gap too narrow, by a few tenths of an eV or, in the widest, by over 2 eV, so levels may lie further from one edge or both than is given, and one just inside the true gap may be missed. The edges' error also passes into the formation energies of charged states, and of those with a shallow or localised carrier.", "The remaining notes are on the crystal's structure and ground state.", "The gap in r²SCAN is typically 20 to 30% too narrow, by our tests."], "caution": "Some of these results are doubtful; see the notes after them.", "structure": {"cell": {"a": 3.908, "c": 19.163}, "sites": [["Zn", "3a", 0, 0, 0], ["Zn", "3a", 0, 0, 0.4926], ["Se", "3a", 0, 0, 0.6207], ["S", "3a", 0, 0, 0.1216]], "relaxed_in": "r²SCAN", "starting_structure": "a calculated one from the Materials Project"}, "values": {"host_band_gap_eV": 2.61, "stable_charges": [1, 0], "further_charges_may_be_stable": true, "transition_levels": [{"charges": "+1/0", "above_valence_band_eV": 2.55, "below_conduction_band_eV": 0.06}], "formation_energy_with_fermi_level_at_valence_band_top_eV": {"+2": 0.34, "+1": 0.21, "0": 2.76}, "formation_energy_with_fermi_level_in_mid_gap_eV": 1.52, "growth_for_these_energies": {"favours_the_defect": "most", "chemical_potentials_from_elements_at_0_K_eV": {"Ce": -3.11, "Zn": 0.0}, "in_equilibrium_with": ["the phases into which the crystal would decompose, in its place", "elemental Zn", "solid ZnSe from the Materials Project", "solid Ce₂S₃ from the Materials Project"]}, "unpaired_electrons": {"+1": 1, "0": 2}}, "ground_state": {"method": "r²SCAN", "program": "our DFT code", "energy_above_hull_meV_per_atom": 13, "magnetic_order": "none"}, "notes_on_the_results": {"notes": ["Aligned by the mean electrostatic potential, HSE06's valence-band top lies 0.36 eV below r²SCAN's, and its conduction-band bottom 0.22 eV above r²SCAN's, whose gap is 2.03 eV with the supercell's settings. Unless it is said below, a deep level stays put while those edges move, so its depth changes by that edge's shift.", "At a charge of +1, with one unpaired electron and 97% of the atoms' spin on one Ce, it has 3 S at 2.68 to 2.71 Å and 1 Se at 3.09 Å, where Zn had 3 S at 2.37 Å and 1 Se at 2.45 Å, and lies 0.9 Å off the site. At a charge of 0, with two unpaired electrons and 83% of the atoms' spin on one Ce, it has 3 S at 2.73 Å and 1 Se at 2.88 Å, where Zn had 3 S at 2.37 Å and 1 Se at 2.45 Å.", "These energies put the crystal 13 meV per atom above its competing phases of other formulas, which is within the functional's error, so it is taken as level with them, which narrows the chemical potentials' range or fixes them.", "Another form of this crystal is 3 meV per atom lower, so this one may be unstable to a distortion that this supercell can't hold."]}, "run_times": {"this_property": ["Our DFT code, r²SCAN single point (4 atoms, 108 k-points): 5 s on 4 vCPUs (AMD EPYC).", "Our DFT code, HSE06 single point (4 atoms, 108 k-points): 12 s on 16 vCPUs (AMD EPYC).", "Our DFT code, r²SCAN single point with band energies (4 atoms, 256 k-points, bands at 4 k-points): 6 s on 4 vCPUs (AMD EPYC).", "Our DFT code, r²SCAN DFPT Γ-point phonons, permittivity and Born charges with their ground state (4 atoms, 196 k-points, further k-points of its own for the field's response): 41 s on 4 vCPUs (AMD EPYC).", "pydefect, finite-size charge corrections, 7 runs: 2 to 4 s each on 4 vCPUs (AMD EPYC), summing to 17 s.", "Its runs, timed or not, include those on the perfect crystal, and any on an element, but not those behind its hull of competing phases."]}}